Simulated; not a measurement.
{"formula": "La2YMg", "space_group": "I4/mmm", "property": "altermagnetism and spin splitting", "method": {"name": "r²SCAN", "program": "dft", "known_error": "Its classing of a given order agreed with a second analysis for all 137 antiferromagnets in our tests, so it is as sure as the calculated order and structure."}, "notes": ["The remaining notes are on the crystal's structure and ground state.", "r²SCAN can give a metal moments that are too large, or that the real one lacks, and can choose the wrong order."], "structure": {"cell": {"a": 5.418, "c": 18.4}, "sites": [["La", "4c", 0, 0.5, 0], ["La", "4e", 0, 0, 0.139], ["Y", "4e", 0, 0, 0.3579], ["Mg", "4d", 0, 0.5, 0.25]], "relaxed_in": "r²SCAN", "starting_structure": "a calculated one from the Alexandria database"}, "values": {"is_altermagnet": false, "largest_spin_moment_within_a_sphere_μB": 0.22}, "ground_state": {"method": "r²SCAN", "program": "dft", "energy_above_hull_meV_per_atom": 16, "magnetic_order": "antiferromagnetic"}, "notes_on_the_results": {"notes": ["In the calculated order, spins are parallel out to 5.12 Å, and opposed in all of the La2–La2 pairs at 5.42 Å and in half at 5.60 Å. An element's sites are numbered as they come in the structure. The real crystal's pattern can be another.", "It isn't an altermagnet, since a translation takes one spin's atoms to the other's, which makes the two spins' bands the same at every k-point. None of the orders that were searched is one."]}}